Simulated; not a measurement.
{"material": "amorphous ScTaO₄ on Si", "family": "amorphous insulators on silicon, germanium and other cubic channels", "design": {"channel": "Si", "host": "Sc", "guest": "Ta", "share": 0.5, "nitrogen": 0}, "what": "one periodic stack of amorphous ScTaO₄ and Si(001), with two interfaces", "formula": "Sc19Ta19O92Si88", "method": "A stack is periodic, with two abrupt interfaces on Si(001), and has no native oxide, interlayer, hydrogen or fixed charge. The insulator has just enough extra anions to take the electrons of the faces' cut bonds. The insulator was melted and quenched between the faces by the learned potential PET-MAD, with every mass set to 25 u, under restraints that keep the channel whole, its back bonds free of anions, the anions apart and the film unpolarised. Then r²SCAN relaxed it for up to about eight steps at one k-point, with the channel's inner planes held, and lined up the two sides by the potentials at their atoms. The insulator's edges are medians over 6 cells of the glass alone, which PET-MAD quenched and r²SCAN relaxed. They are from PBE0 with 1/ε∞ of exact exchange, in one snapshot of PET-MAD's zero-point and 300 K vibrations. The channel's edges are HSE06's at r²SCAN's lattice, with the valence edge raised as spin–orbit coupling raises r²SCAN's. The code is our DFT code, but for the channel's lattice and spin–orbit shift and the glass's ε∞, which are VASP's.", "check_against_measurements": {"summary": "This method failed its check, against internal photoemission from one group on 12 channels and photoemission from seven groups on silicon. Between channels, a change in the insulator's conduction edge over the channel's valence edge was 0.68 eV off (root mean square), where 0.5 was allowed and predicting no change gives 0.70. A change of insulator was 0.69 eV off for electrons, against 0.64, and 0.87 for holes, against 0.92. Without silica, both were about twice as far off as predicting no change. Against internal photoemission, the conduction edges of insulators other than silica lay 0.5 eV too low on silicon, on average, and 0.5 eV too high on germanium. Barriers for holes were 0.7 eV too high on average, and Al₂O₃'s and HfO₂'s on silicon 0.9 to 2.3 eV too high. Nine of the alloy channels weren't compared, SiGe among them. The channel's gap, which the barrier for electrons subtracts, is unchecked, as are the density, the permittivity and the bonds.", "properties": {}}, "caveats": ["The potential feels no long-range field, and it sets where the ions near the interface end up, and so the interface's dipole. Melting eight pairs again in r²SCAN moved their mean barriers by up to 0.7 eV, and the standard errors leave that out.", "A stack has a gap if r²SCAN gives it over 0.3 eV at its one k-point. The others are averaged in, and the mean is unsound if they are the majority.", "By our own rule, a cell is partly crystallised if its cations' strongest Bragg peak is over half a perfect crystal's. Glassy ones have 0.15 to 0.4 of it, and some lie between.", "The hybrid's gaps of these glasses can miss those of real films by about 2 eV either way. Silica's is 9.9 eV against a measured 8.9 (Afanas'ev and Stesmans, 2000)."], "against_photoemission": "This very pair wasn't compared. In the check's LaScO₃ on Si, the insulator's conduction edge over the channel's valence edge is 0.18 eV below one group's measured value, and the barrier for holes is within 0.1 eV of what follows from that group's gap of the insulator. In the check's Sc₂O₃ on Si, the insulator's conduction edge over the channel's valence edge is 0.33 eV below one group's measured value, and the barrier for holes is 0.51 eV above what follows from that group's gap of the insulator. In the check's Ta₂O₅ on Si, the barrier for holes is 0.53 eV above one group's measured value. This design may miss by another amount.", "this_stack": {"electron_barrier_ev": 0.376, "hole_barrier_ev": 4.237, "r2scan_gap_at_one_k_point_ev": 0.481}, "mean_of_all_stacks": {"electron_barrier_ev": 0.78, "hole_barrier_ev": 3.846, "percent_with_a_gap": 80.0}, "partly_crystallised": false, "strongest_bragg_peak_of_the_cations": 0.445, "mean_atom_of_the_channel_faces": {"bonds_to_insulator_anions": 2.0, "bonds_to_insulator_cations": 0.0, "bonds_along_the_face": 0.0, "share_with_under_four_bonds": 0.0}, "largest_force_left_ev_angstrom": 0.086, "quench_ps": 13.8, "structure_from_learned_potential": {"lattice_angstrom": [[10.88, 0.0, 0.0], [0.0, 10.88, 0.0], [0.0, 0.0, 30.973]], "sites_fractional": [["Si", 0.9789, 0.9813, 0.4381], ["Si", 0.2639, 0.2758, 0.4417], ["Si", 0.0207, 0.5253, 0.4389], ["Si", 0.2262, 0.7328, 0.4389], ["Si", 0.519, 0.0228, 0.4448], ["Si", 0.73, 0.2282, 0.4413], ["Si", 0.4721, 0.4832, 0.441], ["Si", 0.7728, 0.7743, 0.4434], ["Si", 0.1235, 0.3779, 0.3957], ["Si", 0.3743, 0.1271, 0.3994], ["Si", 0.1209, 0.8739, 0.3945], ["Si", 0.3708, 0.6253, 0.3956], ["Si", 0.6204, 0.3738, 0.3983], ["Si", 0.8702, 0.1238, 0.3953], ["Si", 0.6236, 0.8769, 0.3993], ["Si", 0.8732, 0.6297, 0.3968], ["Si", 0.9989, 0.2491, 0.3525], ["Si", 0.2504, 0.0019, 0.3533], ["Si", 0.9979, 0.749, 0.3507], ["Si", 0.2496, 0.4995, 0.3509], ["Si", 0.498, 0.2497, 0.3526], ["Si", 0.7465, 0.9978, 0.3518], ["Si", 0.501, 0.7509, 0.3534], ["Si", 0.7477, 0.4999, 0.3537], ["Si", 0.125, 0.125, 0.3074], ["Si", 0.375, 0.375, 0.3074], ["Si", 0.125, 0.625, 0.3074], ["Si", 0.375, 0.875, 0.3074], ["Si", 0.625, 0.125, 0.3074], ["Si", 0.875, 0.375, 0.3074], ["Si", 0.625, 0.625, 0.3074], ["Si", 0.875, 0.875, 0.3074], ["Si", 0.0, 0.0, 0.2634], ["Si", 0.25, 0.25, 0.2634], ["Si", 0.0, 0.5, 0.2634], ["Si", 0.25, 0.75, 0.2634], ["Si", 0.5, 0.0, 0.2634], ["Si", 0.75, 0.25, 0.2634], ["Si", 0.5, 0.5, 0.2634], ["Si", 0.75, 0.75, 0.2634], ["Si", 0.125, 0.375, 0.2195], ["Si", 0.375, 0.125, 0.2195], ["Si", 0.125, 0.875, 0.2195], ["Si", 0.375, 0.625, 0.2195], ["Si", 0.625, 0.375, 0.2195], ["Si", 0.875, 0.125, 0.2195], ["Si", 0.625, 0.875, 0.2195], ["Si", 0.875, 0.625, 0.2195], ["Si", 0.0, 0.25, 0.1756], ["Si", 0.25, 0.0, 0.1756], ["Si", 0.0, 0.75, 0.1756], ["Si", 0.25, 0.5, 0.1756], ["Si", 0.5, 0.25, 0.1756], ["Si", 0.75, 0.0, 0.1756], ["Si", 0.5, 0.75, 0.1756], ["Si", 0.75, 0.5, 0.1756], ["Si", 0.125, 0.125, 0.1317], ["Si", 0.375, 0.375, 0.1317], ["Si", 0.125, 0.625, 0.1317], ["Si", 0.375, 0.875, 0.1317], ["Si", 0.625, 0.125, 0.1317], ["Si", 0.875, 0.375, 0.1317], ["Si", 0.625, 0.625, 0.1317], ["Si", 0.875, 0.875, 0.1317], ["Si", 0.0026, 0.996, 0.0847], ["Si", 0.2521, 0.249, 0.0884], ["Si", 0.9995, 0.5022, 0.0907], ["Si", 0.2486, 0.7523, 0.086], ["Si", 0.5021, 0.0003, 0.0881], ["Si", 0.7508, 0.249, 0.0878], ["Si", 0.5021, 0.4998, 0.0864], ["Si", 0.753, 0.7497, 0.0862], ["Si", 0.119, 0.3733, 0.0491], ["Si", 0.387, 0.1361, 0.0446], ["Si", 0.1387, 0.8852, 0.0369], ["Si", 0.3695, 0.6184, 0.043], ["Si", 0.6402, 0.3849, 0.0428], ["Si", 0.8662, 0.1161, 0.0429], ["Si", 0.6245, 0.8746, 0.0432], ["Si", 0.8904, 0.6285, 0.0441], ["Si", 0.9833, 0.2598, 0.0066], ["Si", 0.3007, 0.9991, 0.9949], ["Si", 0.0373, 0.7268, 0.9976], ["Si", 0.2228, 0.5016, 0.0013], ["Si", 0.5301, 0.2467, 0.0008], ["Si", 0.7166, 0.021, 0.9955], ["Si", 0.4792, 0.7645, 0.0024], ["Si", 0.7967, 0.4806, 0.9989], ["O", 0.2792, 0.7921, 0.4824], ["O", 0.7243, 0.7537, 0.6359], ["O", 0.1859, 0.9977, 0.6433], ["O", 0.5272, 0.6992, 0.9593], ["Sc", 0.3617, 0.9989, 0.8867], ["O", 0.7122, 0.3436, 0.729], ["O", 0.0156, 0.4611, 0.5729], ["O", 0.9342, 0.1768, 0.6411], ["O", 0.1016, 0.635, 0.7289], ["O", 0.0807, 0.337, 0.891], ["O", 0.5502, 0.5004, 0.8978], ["O", 0.7501, 0.9862, 0.6151], ["Ta", 0.281, 0.2653, 0.7135], ["O", 0.3971, 0.196, 0.6672], ["Sc", 0.3527, 0.8854, 0.5279], ["O", 0.2645, 0.6252, 0.6429], ["Sc", 0.308, 0.3614, 0.534], ["Ta", 0.8104, 0.8784, 0.6688], ["O", 0.6307, 0.1648, 0.6914], ["Sc", 0.0626, 0.2566, 0.7808], ["O", 0.3084, 0.824, 0.8915], ["Sc", 0.8643, 0.6653, 0.918], ["O", 0.271, 0.7743, 0.5778], ["O", 0.2082, 0.258, 0.5764], ["Sc", 0.2791, 0.0174, 0.7772], ["O", 0.483, 0.3197, 0.9578], ["O", 0.7078, 0.8868, 0.8214], ["O", 0.2143, 0.2443, 0.4909], ["O", 0.5809, 0.5297, 0.7065], ["O", 0.5334, 0.9223, 0.8924], ["O", 0.3656, 0.4215, 0.6875], ["O", 0.3522, 0.3161, 0.8764], ["O", 0.0454, 0.0458, 0.4783], ["O", 0.1697, 0.2307, 0.6601], ["O", 0.1272, 0.6254, 0.4523], ["O", 0.099, 0.4776, 0.6494], ["O", 0.0891, 0.0725, 0.8019], ["Sc", 0.1841, 0.2236, 0.927], ["Ta", 0.1197, 0.5764, 0.5982], ["O", 0.7473, 0.9641, 0.9482], ["O", 0.0356, 0.4318, 0.8039], ["Ta", 0.5018, 0.05, 0.6821], ["O", 0.155, 0.8781, 0.7543], ["O", 0.187, 0.1196, 0.7286], ["Sc", 0.1879, 0.6896, 0.8777], ["O", 0.7786, 0.5479, 0.9532], ["O", 0.1346, 0.6146, 0.9834], ["O", 0.0644, 0.1933, 0.9698], ["O", 0.518, 0.5427, 0.4858], ["Ta", 0.7099, 0.9317, 0.888], ["Ta", 0.6065, 0.3643, 0.5795], ["O", 0.2345, 0.0108, 0.5577], ["O", 0.5122, 0.5329, 0.58], ["O", 0.4802, 0.7294, 0.6425], ["O", 0.5916, 0.3033, 0.8243], ["O", 0.4535, 0.2781, 0.7457], ["Ta", 0.4045, 0.4314, 0.9175], ["Ta", 0.4089, 0.2895, 0.8127], ["Sc", 0.4731, 0.7288, 0.9003], ["Sc", 0.0611, 0.0738, 0.6828], ["Sc", 0.6037, 0.5005, 0.8366], ["Ta", 0.0936, 0.7404, 0.7775], ["O", 0.9996, 0.5859, 0.8787], ["O", 0.4299, 0.4615, 0.8084], ["O", 0.4105, 0.0154, 0.7296], ["Sc", 0.1109, 0.8891, 0.5984], ["O", 0.5944, 0.3627, 0.6395], ["O", 0.3685, 0.8625, 0.7983], ["O", 0.3238, 0.5857, 0.9036], ["Sc", 0.0623, 0.3124, 0.6148], ["O", 0.6259, 0.1254, 0.4543], ["O", 0.7748, 0.7704, 0.7184], ["O", 0.9229, 0.7658, 0.7853], ["O", 0.7202, 0.47, 0.5487], ["O", 0.457, 0.0056, 0.6224], ["Sc", 0.5862, 0.8667, 0.6111], ["Ta", 0.8579, 0.1135, 0.5924], ["Ta", 0.5549, 0.3666, 0.6999], ["O", 0.468, 0.2954, 0.5545], ["O", 0.7894, 0.2801, 0.4847], ["Ta", 0.9701, 0.4211, 0.8578], ["O", 0.7412, 0.139, 0.7855], ["O", 0.8845, 0.9818, 0.8721], ["O", 0.8776, 0.8788, 0.4546], ["O", 0.9796, 0.005, 0.5701], ["O", 0.7244, 0.229, 0.5777], ["O", 0.5662, 0.7414, 0.7578], ["Ta", 0.2298, 0.5432, 0.6987], ["O", 0.3874, 0.878, 0.9874], ["O", 0.9699, 0.469, 0.483], ["O", 0.2621, 0.4107, 0.9603], ["O", 0.9507, 0.2181, 0.7305], ["O", 0.0337, 0.7191, 0.5966], ["O", 0.5023, 0.6708, 0.838], ["O", 0.5052, 0.7701, 0.559], ["O", 0.7318, 0.6109, 0.8087], ["Ta", 0.7827, 0.1806, 0.7298], ["O", 0.7221, 0.7194, 0.4885], ["Ta", 0.044, 0.9941, 0.8525], ["O", 0.8236, 0.0226, 0.7059], ["Sc", 0.1071, 0.1243, 0.5295], ["O", 0.9745, 0.9002, 0.6552], ["O", 0.4654, 0.9783, 0.4905], ["Ta", 0.7434, 0.7615, 0.7835], ["O", 0.1654, 0.3937, 0.7258], ["O", 0.2266, 0.6623, 0.8124], ["O", 0.9786, 0.7671, 0.9516], ["O", 0.3827, 0.1084, 0.8299], ["O", 0.8887, 0.3642, 0.9873], ["Sc", 0.2921, 0.1204, 0.6149], ["Sc", 0.8787, 0.3823, 0.526], ["O", 0.16, 0.0683, 0.8876], ["Ta", 0.3924, 0.6577, 0.5964], ["O", 0.6957, 0.1239, 0.8796], ["Sc", 0.6189, 0.6248, 0.5272], ["O", 0.3432, 0.6349, 0.7337], ["O", 0.0908, 0.8316, 0.8436], ["O", 0.6086, 0.909, 0.68], ["O", 0.927, 0.2352, 0.832], ["O", 0.7284, 0.7626, 0.8945], ["O", 0.3653, 0.3831, 0.4604], ["O", 0.9626, 0.2332, 0.5576], ["O", 0.2691, 0.5294, 0.5653], ["O", 0.7862, 0.4015, 0.8604], ["Sc", 0.601, 0.7064, 0.6931], ["O", 0.6187, 0.1328, 0.9856], ["Ta", 0.4081, 0.7045, 0.7885], ["Ta", 0.7496, 0.2306, 0.8396], ["O", 0.3085, 0.0736, 0.9482], ["O", 0.2556, 0.2664, 0.7833]]}, "structure_after_r2scan": {"lattice_angstrom": [[10.88, 0.0, 0.0], [0.0, 10.88, 0.0], [0.0, 0.0, 30.973]], "sites_fractional": [["Si", 0.9776, 0.9801, 0.4361], ["Si", 0.263, 0.2766, 0.4391], ["Si", 0.022, 0.5265, 0.4368], ["Si", 0.226, 0.7321, 0.4368], ["Si", 0.5194, 0.0245, 0.4432], ["Si", 0.7283, 0.2284, 0.4393], ["Si", 0.4709, 0.4837, 0.4393], ["Si", 0.7732, 0.7753, 0.4415], ["Si", 0.122, 0.378, 0.3945], ["Si", 0.3737, 0.127, 0.3989], ["Si", 0.121, 0.8743, 0.3938], ["Si", 0.3715, 0.6263, 0.3948], ["Si", 0.6198, 0.3749, 0.3979], ["Si", 0.8697, 0.1245, 0.3948], ["Si", 0.623, 0.8776, 0.399], ["Si", 0.8729, 0.63, 0.3963], ["Si", 0.9982, 0.2485, 0.3516], ["Si", 0.2504, 0.0016, 0.3525], ["Si", 0.998, 0.7489, 0.3502], ["Si", 0.25, 0.4995, 0.3503], ["Si", 0.4979, 0.25, 0.3521], ["Si", 0.7465, 0.9977, 0.3513], ["Si", 0.5018, 0.7515, 0.3527], ["Si", 0.7479, 0.5001, 0.3531], ["Si", 0.125, 0.125, 0.3074], ["Si", 0.375, 0.375, 0.3074], ["Si", 0.125, 0.625, 0.3074], ["Si", 0.375, 0.875, 0.3074], ["Si", 0.625, 0.125, 0.3074], ["Si", 0.875, 0.375, 0.3074], ["Si", 0.625, 0.625, 0.3074], ["Si", 0.875, 0.875, 0.3074], ["Si", 0.0, 0.0, 0.2634], ["Si", 0.25, 0.25, 0.2634], ["Si", 0.0, 0.5, 0.2634], ["Si", 0.25, 0.75, 0.2634], ["Si", 0.5, 0.0, 0.2634], ["Si", 0.75, 0.25, 0.2634], ["Si", 0.5, 0.5, 0.2634], ["Si", 0.75, 0.75, 0.2634], ["Si", 0.125, 0.375, 0.2195], ["Si", 0.375, 0.125, 0.2195], ["Si", 0.125, 0.875, 0.2195], ["Si", 0.375, 0.625, 0.2195], ["Si", 0.625, 0.375, 0.2195], ["Si", 0.875, 0.125, 0.2195], ["Si", 0.625, 0.875, 0.2195], ["Si", 0.875, 0.625, 0.2195], ["Si", 0.0, 0.25, 0.1756], ["Si", 0.25, 0.0, 0.1756], ["Si", 0.0, 0.75, 0.1756], ["Si", 0.25, 0.5, 0.1756], ["Si", 0.5, 0.25, 0.1756], ["Si", 0.75, 0.0, 0.1756], ["Si", 0.5, 0.75, 0.1756], ["Si", 0.75, 0.5, 0.1756], ["Si", 0.125, 0.125, 0.1317], ["Si", 0.375, 0.375, 0.1317], ["Si", 0.125, 0.625, 0.1317], ["Si", 0.375, 0.875, 0.1317], ["Si", 0.625, 0.125, 0.1317], ["Si", 0.875, 0.375, 0.1317], ["Si", 0.625, 0.625, 0.1317], ["Si", 0.875, 0.875, 0.1317], ["Si", 0.0024, 0.9948, 0.0847], ["Si", 0.2528, 0.248, 0.0886], ["Si", 0.9997, 0.5018, 0.0905], ["Si", 0.2484, 0.7509, 0.0859], ["Si", 0.5022, 0.9994, 0.088], ["Si", 0.7506, 0.248, 0.0876], ["Si", 0.5027, 0.4985, 0.0865], ["Si", 0.7535, 0.7486, 0.0862], ["Si", 0.119, 0.3708, 0.0492], ["Si", 0.385, 0.1337, 0.044], ["Si", 0.1359, 0.8817, 0.0363], ["Si", 0.3689, 0.6152, 0.0429], ["Si", 0.6384, 0.3824, 0.0421], ["Si", 0.8649, 0.113, 0.0428], ["Si", 0.6228, 0.8709, 0.0428], ["Si", 0.8881, 0.6262, 0.0433], ["Si", 0.982, 0.2578, 0.0076], ["Si", 0.2982, 0.9935, 0.9958], ["Si", 0.0357, 0.7224, 0.9971], ["Si", 0.2211, 0.4992, 0.0016], ["Si", 0.5289, 0.2423, 0.0008], ["Si", 0.7136, 0.0179, 0.9964], ["Si", 0.4764, 0.7612, 0.0024], ["Si", 0.7962, 0.4761, 0.999], ["O", 0.2795, 0.7907, 0.4808], ["O", 0.7209, 0.7535, 0.6347], ["O", 0.1804, 0.0, 0.6403], ["O", 0.5219, 0.6944, 0.9588], ["Sc", 0.3569, 0.9921, 0.8872], ["O", 0.7026, 0.3425, 0.7271], ["O", 0.0159, 0.4629, 0.5712], ["O", 0.9302, 0.179, 0.6376], ["O", 0.0976, 0.6307, 0.7269], ["O", 0.0751, 0.3264, 0.8909], ["O", 0.5452, 0.496, 0.8966], ["O", 0.7515, 0.9851, 0.6128], ["Ta", 0.2736, 0.2606, 0.7121], ["O", 0.3917, 0.1934, 0.6657], ["Sc", 0.3521, 0.8857, 0.5251], ["O", 0.2652, 0.6245, 0.6411], ["Sc", 0.3058, 0.3637, 0.5302], ["Ta", 0.8089, 0.8781, 0.6672], ["O", 0.6223, 0.1628, 0.6903], ["Sc", 0.0573, 0.2463, 0.7805], ["O", 0.3058, 0.8176, 0.8904], ["Sc", 0.8608, 0.6578, 0.9183], ["O", 0.2672, 0.7721, 0.576], ["O", 0.2075, 0.259, 0.5744], ["Sc", 0.273, 0.0095, 0.7753], ["O", 0.479, 0.3122, 0.9568], ["O", 0.7042, 0.8751, 0.8211], ["O", 0.2126, 0.2451, 0.4888], ["O", 0.5754, 0.5271, 0.7006], ["O", 0.5288, 0.9156, 0.8913], ["O", 0.3599, 0.4172, 0.685], ["O", 0.3496, 0.31, 0.8752], ["O", 0.0457, 0.044, 0.4766], ["O", 0.1647, 0.2302, 0.6582], ["O", 0.1282, 0.6252, 0.4515], ["O", 0.0995, 0.4784, 0.647], ["O", 0.087, 0.0638, 0.8005], ["Sc", 0.1807, 0.2143, 0.9279], ["Ta", 0.1207, 0.5795, 0.5955], ["O", 0.7422, 0.9578, 0.9485], ["O", 0.0316, 0.4188, 0.8044], ["Ta", 0.4956, 0.0465, 0.6802], ["O", 0.1491, 0.8701, 0.7529], ["O", 0.1773, 0.1149, 0.7265], ["Sc", 0.185, 0.6853, 0.878], ["O", 0.7751, 0.5396, 0.9524], ["O", 0.1331, 0.6106, 0.9826], ["O", 0.0625, 0.1895, 0.9705], ["O", 0.5145, 0.5421, 0.4851], ["Ta", 0.7058, 0.9227, 0.8891], ["Ta", 0.6035, 0.3643, 0.5762], ["O", 0.2323, 0.0105, 0.556], ["O", 0.5111, 0.5331, 0.5796], ["O", 0.478, 0.734, 0.6407], ["O", 0.5849, 0.2937, 0.8223], ["O", 0.4459, 0.2759, 0.7436], ["Ta", 0.4005, 0.4243, 0.9172], ["Ta", 0.4035, 0.2824, 0.8115], ["Sc", 0.472, 0.7202, 0.8997], ["Sc", 0.0541, 0.0733, 0.6796], ["Sc", 0.5982, 0.4921, 0.8357], ["Ta", 0.0899, 0.7326, 0.7766], ["O", 0.9932, 0.5756, 0.8779], ["O", 0.4233, 0.4547, 0.8073], ["O", 0.4017, 0.0104, 0.727], ["Sc", 0.1099, 0.8898, 0.5949], ["O", 0.5897, 0.3558, 0.6365], ["O", 0.365, 0.8555, 0.7958], ["O", 0.32, 0.5796, 0.9019], ["Sc", 0.0613, 0.3144, 0.612], ["O", 0.6257, 0.1263, 0.4544], ["O", 0.7718, 0.7729, 0.7173], ["O", 0.9187, 0.7536, 0.7847], ["O", 0.7184, 0.4708, 0.5469], ["O", 0.4544, 0.0043, 0.6203], ["Sc", 0.5866, 0.8682, 0.6087], ["Ta", 0.8563, 0.1154, 0.5886], ["Ta", 0.5461, 0.3634, 0.6962], ["O", 0.4658, 0.2972, 0.5509], ["O", 0.789, 0.2813, 0.4828], ["Ta", 0.965, 0.4109, 0.8582], ["O", 0.7368, 0.1338, 0.7828], ["O", 0.8794, 0.9696, 0.8724], ["O", 0.877, 0.8793, 0.4543], ["O", 0.9789, 0.0057, 0.568], ["O", 0.7207, 0.2286, 0.5749], ["O", 0.5632, 0.7329, 0.7558], ["Ta", 0.2253, 0.5402, 0.6963], ["O", 0.3861, 0.8745, 0.9859], ["O", 0.9724, 0.4697, 0.4814], ["O", 0.2601, 0.4094, 0.9597], ["O", 0.9433, 0.2229, 0.7298], ["O", 0.031, 0.7201, 0.594], ["O", 0.4985, 0.6638, 0.8362], ["O", 0.5034, 0.7705, 0.5575], ["O", 0.7263, 0.6008, 0.8072], ["Ta", 0.7767, 0.1824, 0.7277], ["O", 0.7221, 0.7186, 0.4867], ["Ta", 0.0375, 0.9892, 0.8517], ["O", 0.8233, 0.0275, 0.7014], ["Sc", 0.1059, 0.1254, 0.5264], ["O", 0.9737, 0.8966, 0.6543], ["O", 0.4657, 0.9794, 0.4894], ["Ta", 0.7389, 0.7526, 0.7826], ["O", 0.1624, 0.3914, 0.724], ["O", 0.2229, 0.6571, 0.8115], ["O", 0.9788, 0.7597, 0.95], ["O", 0.3738, 0.1013, 0.8285], ["O", 0.8893, 0.3612, 0.9867], ["Sc", 0.289, 0.1206, 0.6118], ["Sc", 0.8776, 0.3844, 0.523], ["O", 0.1537, 0.0598, 0.8871], ["Ta", 0.3924, 0.6593, 0.5943], ["O", 0.6893, 0.1139, 0.8777], ["Sc", 0.6186, 0.6256, 0.5248], ["O", 0.34, 0.6287, 0.7321], ["O", 0.0876, 0.8276, 0.8425], ["O", 0.6073, 0.91, 0.678], ["O", 0.9224, 0.2185, 0.8326], ["O", 0.7206, 0.7531, 0.8949], ["O", 0.3627, 0.3843, 0.4588], ["O", 0.9616, 0.2345, 0.5551], ["O", 0.2691, 0.5306, 0.5626], ["O", 0.7808, 0.3899, 0.8587], ["Sc", 0.5991, 0.706, 0.6907], ["O", 0.6178, 0.1297, 0.9843], ["Ta", 0.4043, 0.697, 0.7869], ["Ta", 0.7444, 0.2207, 0.8381], ["O", 0.303, 0.0661, 0.9479], ["O", 0.2504, 0.2579, 0.7812]]}, "definitions": "The barrier for holes is the channel's valence edge less the insulator's, and that for electrons is the insulator's conduction edge less the channel's. By our own rule, the glass's valence edge passes over one filled level for every 20 anions, which in oxides usually puts it 0.2 to 0.7 eV under the highest, and with nitrogen can put it further. Its conduction edge passes over up to as many empty levels that are spread over fewer than ten atoms.", "run_times": ["r²SCAN and HSE06 on the channel's crystal in our DFT code (8 atoms): 26 s on 16 vCPUs (Intel Xeon).", "melt, quench and vibrations of the glass with PET-MAD, 6 runs (102 atoms): 1,487 to 1,581 s each on 4 vCPUs (AMD EPYC).", "r²SCAN relaxation of the glass in our DFT code, 6 runs (102 atoms): 207 to 460 s each on 16 vCPUs (AMD EPYC).", "levels of the glass in our DFT code, once with HSE06 and twice with dielectric-dependent PBE0, 6 runs (102 atoms): 228 to 411 s each on 16 vCPUs (AMD EPYC).", "melt and quench of the insulator on the channel with PET-MAD, 10 runs (218 atoms): 449 to 1,263 s each on 16 vCPUs (AMD EPYC, Intel Xeon).", "r²SCAN relaxation of the stack in our DFT code, 10 runs (218 atoms): 136 to 573 s each on 16 vCPUs (AMD EPYC, Intel Xeon)."]}